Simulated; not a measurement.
{"formula": "SrAg11Zn", "space_group": "C2/m", "property": "optical response and colour of a metal", "method": {"name": "r²SCAN", "program": "dft", "known_error": "In our tests on 21 metals, its reflectance near 633 nm missed the measured one by 4 percentage points in the median, but by 19 to 28 in copper, TiN and AuAl₂, and in an earlier test by 38 in VN."}, "notes": ["The spectrum is that of independent particles, without local fields or spin–orbit coupling. The free electrons' damping isn't calculated, but taken as 0.1 eV. The transitions between bands are smeared by 0.1 eV, and their lifetimes, which would smooth peaks and dips, are left out.", "A reflectance is a flat surface's at normal incidence, and the colour is that of its mirror reflection in daylight. They and ε are means over polarisations. The film is free-standing and has that mean ε, and the sunlight is AM1.5G. The sphere is far smaller than the wavelength, and a value for a range is a mean over photon energy.", "r²SCAN puts the filled d bands of Ag too high, so any transitions from them begin too low, in a true metal by some tenths of an eV.", "The lowest plasmon is taken as the first energy at which ε₁ rises through zero with an ε₂ under 2, or under 5 if that zero is sharp. The strongest peak of energy loss can lie far higher."], "structure": {"cell": {"a": 5.435, "b": 13.424, "c": 7.188, "beta": 109.72}, "sites": [["Sr", "2a", 0, 0, 0], ["Ag", "2c", 0, 0, 0.5], ["Ag", "4e", 0.25, 0.25, 0], ["Ag", "8j", 0.0986, 0.3908, 0.2272], ["Ag", "8j", 0.1619, 0.1773, 0.3538], ["Zn", "2d", 0, 0.5, 0.5]], "relaxed_in": "r²SCAN", "starting_structure": "a calculated one from the Alexandria database"}, "values": {"unscreened_plasma_energy_of_free_electrons_eV": 5.93, "least_unscreened_plasma_energy_over_polarisations_eV": 5.22, "polarisation_of_plasmon_and_onset": "in the direction in which the crystal conducts best", "lowest_plasmon_eV": 7.33, "interband_onset_eV": null, "reflectance_percent": {"450 nm": 79, "550 nm": 84, "633 nm": 85, "650 nm": 86}, "permittivity_at_633_nm": {"ε1": -18, "ε2": 6.9}, "interband_ε2": {"0.5 eV": 92, "0.75 eV": 59, "1 eV": 44, "1.25 eV": 22, "1.5 eV": 13, "2 eV": 6.1, "3 eV": 2.0, "5 eV": 4.3}, "plasmonic_quality_−ε1/ε2_at_633_nm": 2.6, "colour_CIELAB": {"L*": 93, "a*": 0, "b*": 3, "C*": 3}, "sunlight_absorbed_by_an_opaque_piece_percent": 16, "daylight_through_a_10_nm_film_percent": 43, "width_of_hyperbolic_range_eV": 0.0, "absorption_of_a_small_sphere_in_water_um2_per_um3": {"400 to 700 nm": 32, "700 to 1350 nm": 1.9}, "mean_interband_ε2_from_800_to_2500_nm": 42}, "ground_state": {"method": "r²SCAN", "program": "dft", "energy_above_hull_meV_per_atom": 12, "magnetic_order": "none"}, "notes_on_the_results": {"notes": ["The free electrons' plasma energy is 5.93 eV (6.3 along b, 6.1 at 8° from c and 5.2 nearly perpendicular to the bc plane). The plasmon is given for light polarised in the direction in which the crystal conducts best. That polarisation's ε₁ first rises through zero at 3.87 eV, but with an ε₂ of 3.0 that is too damped to count as a plasmon. With such a loss a zero counts only if its width is under a fifth of its energy, and this one's width is more than that energy. The lowest zero that is sharp, or has little loss, is the plasmon at 7.33 eV.", "Up to 8 eV, the mean ε₂ of the transitions between bands has a local peak of 4.3 at 4.4 eV. For light polarised in the direction in which the crystal conducts best, the ε₂ of the transitions between bands is already over 1 at 0.3 eV, the lowest energy that is looked at, so no onset is given. A clear window, in which it stays under 1 just above the plasmon, is looked for only where the plasmon lies under 5 eV.", "At 633 nm, depending on the polarisation, the reflectance runs from 84 to 87%, a contrast of 3 points.", "Between 0.5 and 5 eV, a small sphere of it in water absorbs with its most prominent peak at 3.21 eV, where its cross-section for each volume is 191 μm² per μm³ and ε is −3.4 + 1.5i for the polarisation that absorbs most. The sphere's plasmon needs ε₁ near −3.5 and a small ε₂.", "From 3.68 eV to 4.83 eV, ε₁ is negative for one polarisation and positive for another, and that is the widest of several such stretches. But to count as hyperbolic it has to be larger in size than ε₂ in both, and no such range is 0.05 eV wide. Within that stretch it comes nearest at 4.20 eV, where ε is −0.57 + 4.8i at 6° from a and 0.40 + 3.7i along b."]}, "run_times": {"this_property": ["r²SCAN single point with independent-particle optics (13 atoms, 240 k-points, 194 bands, k·p interpolation between the k-points): 84 s on 16 vCPUs (AMD EPYC)."]}}